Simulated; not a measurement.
{"series": "Exchange of I in SiI4 with a co-reactant, in the gas", "what_changes": "the co-reactant", "about": "These values are gathered from the members' own records, and the series may have further members that aren't given here. A pair of members is compared in the methods that have both. The methods disagree on it if two put it in opposite orders, each by more than any stated margin, and it's otherwise too close to tell if one is within that margin. Signs are counted likewise. A percentage is null where the mean size is within the margin. Agreement between methods doesn't show that they're right.", "quantities": [{"quantity": "the reaction's enthalpy at 298 K, in kJ/mol", "methods_and_checks": ["Single points, in Gaussian bases, on PBE0-D3(BJ) structures, with shared vibrational and spin–orbit terms. CCSD(T) is in a triple-zeta basis, with MP2's correction to quadruple zeta. A member may never have been made. The check that follows covers only the members that are marked as within it. On 30 measured exchange enthalpies (nearly all the mean, per ligand, of replacing all of a centre's halides, methyls or hydrides with HF or water), ωB97M-V is off by a mean of 5 kJ/mol (11%), and passes the marks that were set beforehand."], "members": [{"member": "HF, which leaves F on the centre and gives H–I", "note": "It's within the check.", "ωB97M-V": -57.9, "PBE0-D3(BJ)": -40.5, "r²SCAN-D4": -59.2, "ωB97M(2)": -52.0, "CCSD(T)": -53.6}, {"member": "NH3, which leaves NH2 on the centre and gives H–I", "note": "It's within the check.", "ωB97M-V": 6.4, "PBE0-D3(BJ)": 17.1, "r²SCAN-D4": 9.7, "ωB97M(2)": 11.2, "CCSD(T)": 8.9}, {"member": "H2O, which leaves OH on the centre and gives H–I", "note": "It's within the check.", "ωB97M-V": -26.9, "PBE0-D3(BJ)": -12.8, "r²SCAN-D4": -26.8, "ωB97M(2)": -22.2, "CCSD(T)": -24.0}, {"member": "H2S, which leaves SH on the centre and gives H–I", "ωB97M-V": 16.4, "PBE0-D3(BJ)": 17.9, "r²SCAN-D4": 15.6, "ωB97M(2)": 19.6, "CCSD(T)": 18.0}], "agreement": {"margin": 4.0, "all methods": {"on_each_member's_sign": {"agree": 4, "disagree": 0}, "on_each_pair's_order": {"agree": 5, "disagree": 0, "too_close_to_tell": 1}}, "PBE0-D3(BJ) against ωB97M-V": {"on_each_member's_sign": {"agree": 4, "disagree": 0}, "on_each_pair's_order": {"agree": 5, "disagree": 0, "too_close_to_tell": 1}, "mean_difference": 10.9, "mean_absolute_difference_as_percent_of_the_mean_size": 40.6, "mean_absolute_difference_in_changes_between_members_as_percent_of_their_mean_size": 19.9}, "r²SCAN-D4 against ωB97M-V": {"on_each_member's_sign": {"agree": 4, "disagree": 0}, "on_each_pair's_order": {"agree": 6, "disagree": 0}, "mean_difference": 0.325, "mean_absolute_difference_as_percent_of_the_mean_size": 5.1, "mean_absolute_difference_in_changes_between_members_as_percent_of_their_mean_size": 5.7}, "ωB97M(2) against ωB97M-V": {"on_each_member's_sign": {"agree": 4, "disagree": 0}, "on_each_pair's_order": {"agree": 6, "disagree": 0}, "mean_difference": 4.65, "mean_absolute_difference_as_percent_of_the_mean_size": 17.3, "mean_absolute_difference_in_changes_between_members_as_percent_of_their_mean_size": 3.2}, "CCSD(T) against ωB97M-V": {"on_each_member's_sign": {"agree": 4, "disagree": 0}, "on_each_pair's_order": {"agree": 6, "disagree": 0}, "mean_difference": 2.82, "mean_absolute_difference_as_percent_of_the_mean_size": 10.5, "mean_absolute_difference_in_changes_between_members_as_percent_of_their_mean_size": 3.3}}}, {"quantity": "the saddle point's enthalpy over the separate reactants at 298 K, in kJ/mol", "methods_and_checks": ["Single points, in Gaussian bases, on PBE0-D3(BJ) structures, with shared vibrational and spin–orbit terms. CCSD(T) is in a triple-zeta basis, with MP2's correction to quadruple zeta. A member may never have been made. The check that follows covers only the members that are marked as within it. A check on 9 measured activation energies (of β-hydride elimination from alkyls of B, Al and Ga, and of the decay of SiH4, Si2H6 and GeH4) missed its marks, as only 5 gave a saddle in PBE0. With ωB97M-V added for such saddles, 9 of the same cases give one, and ωB97M-V is off by a mean of 10 kJ/mol (6.3%), and most on Si2H6, whose saddle lies under its products. Its changes between like molecules are 83% off, and too few are clear for a verdict. Any complex of the two reactants isn't calculated here. Where a Lewis acid meets a base such as NH3 or H2O, the barrier from their complex can be higher by 100 kJ/mol or more."], "members": [{"member": "HF, which leaves F on the centre and gives H–I", "ωB97M-V": 120.1, "PBE0-D3(BJ)": 118.7, "r²SCAN-D4": 108.9, "ωB97M(2)": 129.3, "CCSD(T)": 132.3}, {"member": "H2O, which leaves OH on the centre and gives H–I", "ωB97M-V": 73.8, "PBE0-D3(BJ)": 71.6, "r²SCAN-D4": 68.0, "ωB97M(2)": 80.1, "CCSD(T)": 82.7}, {"member": "H2S, which leaves SH on the centre and gives H–I", "ωB97M-V": 138.7, "PBE0-D3(BJ)": 114.3, "r²SCAN-D4": 118.5, "ωB97M(2)": 141.6, "CCSD(T)": 140.3}], "agreement": {"margin": 4.0, "all methods": {"on_each_member's_sign": {"agree": 3, "disagree": 0}, "on_each_pair's_order": {"agree": 2, "disagree": 1}}, "PBE0-D3(BJ) against ωB97M-V": {"on_each_member's_sign": {"agree": 3, "disagree": 0}, "on_each_pair's_order": {"agree": 2, "disagree": 1}, "mean_difference": -9.33, "mean_absolute_difference_as_percent_of_the_mean_size": 8.4, "mean_absolute_difference_in_changes_between_members_as_percent_of_their_mean_size": 35.4}, "r²SCAN-D4 against ωB97M-V": {"on_each_member's_sign": {"agree": 3, "disagree": 0}, "on_each_pair's_order": {"agree": 3, "disagree": 0}, "mean_difference": -12.4, "mean_absolute_difference_as_percent_of_the_mean_size": 11.2, "mean_absolute_difference_in_changes_between_members_as_percent_of_their_mean_size": 22.2}, "ωB97M(2) against ωB97M-V": {"on_each_member's_sign": {"agree": 3, "disagree": 0}, "on_each_pair's_order": {"agree": 3, "disagree": 0}, "mean_difference": 6.13, "mean_absolute_difference_as_percent_of_the_mean_size": 5.5, "mean_absolute_difference_in_changes_between_members_as_percent_of_their_mean_size": 9.7}, "CCSD(T) against ωB97M-V": {"on_each_member's_sign": {"agree": 3, "disagree": 0}, "on_each_pair's_order": {"agree": 3, "disagree": 0}, "mean_difference": 7.57, "mean_absolute_difference_as_percent_of_the_mean_size": 6.8, "mean_absolute_difference_in_changes_between_members_as_percent_of_their_mean_size": 16.3}}}]}